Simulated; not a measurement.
{"formula": "Ba5Ga2Al3Ge", "space_group": "P-6m2", "property": "optical response and colour of a metal", "method": {"name": "r²SCAN", "program": "dft", "known_error": "In our tests on 21 metals, its reflectance near 633 nm missed the measured one by 4 percentage points in the median, but by 19 to 28 in copper, TiN and AuAl₂, and in an earlier test by 38 in VN."}, "notes": ["The spectrum is that of independent particles, without local fields or spin–orbit coupling. The free electrons' damping isn't calculated, but taken as 0.1 eV. The transitions between bands are smeared by 0.1 eV, and their lifetimes, which would smooth peaks and dips, are left out.", "A reflectance is a flat surface's at normal incidence, and the colour is that of its mirror reflection in daylight. They and ε are means over polarisations. The film is free-standing and has that mean ε, and the sunlight is AM1.5G. The sphere is far smaller than the wavelength, and a value for a range is a mean over photon energy. The dip is the lowest clear local minimum from 390 to 750 nm, and its place is only rough.", "The lowest plasmon is taken as the first energy at which ε₁ rises through zero with an ε₂ under 2, or under 5 if that zero is sharp. The strongest peak of energy loss can lie far higher. Over 8 eV ε₁ often grazes zero, so the plasmon can be many eV wide, and another zero could have counted. Its energy hasn't been tested against measurement."], "values": {"unscreened_plasma_energy_of_free_electrons_eV": 2.05, "least_unscreened_plasma_energy_over_polarisations_eV": 1.46, "polarisation_of_plasmon_and_onset": "across c", "lowest_plasmon_eV": 9.93, "interband_onset_eV": null, "reflectance_percent": {"450 nm": 47, "550 nm": 52, "633 nm": 51, "650 nm": 52}, "permittivity_at_633_nm": {"ε1": 3.3, "ε2": 20}, "dip_in_reflectance": {"wavelength_nm": 500, "reflectance_percent": 44}, "interband_ε2": {"0.5 eV": 22, "0.75 eV": 15, "1 eV": 23, "1.25 eV": 27, "1.5 eV": 21, "2 eV": 20, "3 eV": 16, "5 eV": 4.4}, "colour_CIELAB": {"L*": 76, "a*": 2, "b*": 3, "C*": 4}, "sunlight_absorbed_by_an_opaque_piece_percent": 49, "daylight_through_a_10_nm_film_percent": 26, "width_of_hyperbolic_range_eV": 0.0, "absorption_of_a_small_sphere_in_water_um2_per_um3": {"400 to 700 nm": 14, "700 to 1350 nm": 4.4}, "mean_interband_ε2_from_800_to_2500_nm": 21}, "structure": {"cell": {"a": 5.911, "c": 11.076}, "sites": [["Ba", "1a", 0, 0, 0], ["Ba", "2h", "1/3", "2/3", 0.3196], ["Ba", "2i", "2/3", "1/3", 0.1985], ["Ga", "2g", 0, 0, 0.3205], ["Al", "3k", 0.8262, 0.1738, 0.5], ["Ge", "1c", "1/3", "2/3", 0]], "relaxed_in": "r²SCAN", "starting_structure": "a calculated one from the Open Quantum Materials Database"}, "ground_state": {"method": "r²SCAN", "program": "dft", "energy_above_hull_meV_per_atom": 0, "magnetic_order": "none"}, "notes_on_the_results": {"notes": ["The free electrons' plasma energy is 2.05 eV (2.3 across c and 1.5 along c). The plasmon is given for light polarised across c, where the crystal conducts best. That polarisation's ε₁ first rises through zero at 0.35 eV, but with an ε₂ of 26 that is too damped to count as a plasmon. The lowest zero that is sharp, or has little loss, is the plasmon at 9.93 eV.", "Up to 8 eV, the mean ε₂ of the transitions between bands has local peaks of 27 at 1.2 eV and 17 at 2.9 eV. For light polarised across c, the ε₂ of the transitions between bands is already over 1 at 0.3 eV, the lowest energy that is looked at, so no onset is given. A clear window, in which it stays under 1 just above the plasmon, is looked for only where the plasmon lies under 5 eV.", "At 633 nm, depending on the polarisation, it reflects 53% across c and 47% along c, a contrast of 6 points.", "The absorption of a small sphere of it in water has no strong, clear peak between 0.5 and 5 eV, but rises to 119 μm² per μm³ by 5 eV. The sphere's plasmon needs ε₁ near −3.5 and a small ε₂.", "From 2.10 eV to 2.38 eV, ε₁ is negative for one polarisation and positive for another, and that is the widest of several such stretches. But to count as hyperbolic it has to be larger in size than ε₂ in both, and no such range is 0.05 eV wide. Within that stretch it comes nearest at 2.24 eV, where ε is −2.6 + 17i across c and 2.8 + 18i along c."]}, "run_times": {"this_property": ["r²SCAN single point with independent-particle optics (11 atoms, 256 k-points, 116 empty bands, k·p interpolation between the k-points): 72 min on 4 vCPUs (AMD EPYC)."]}}